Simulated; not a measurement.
{"formula": "MnFeO4", "space_group": "P2/c", "property": "electric field gradients and quadrupole couplings", "method": {"name": "r²SCAN+U (U = 1.7 eV on Mn and 2.5 eV on Fe)", "program": "dft", "known_error": "In our tests on 74 crystals, none a known magnet or with a U, 83 quadrupole couplings lay typically 10% from the measured ones, but small ones can be far off, and in four salts with nearly degenerate d orbitals Fe's Mössbauer splittings were mostly 1.6 to 3 times too large."}, "notes": ["The gradients are for atoms at rest. Vzz is the tensor's principal value of largest size. A coupling is the size of eQVzz/h, for the isotope's tabulated quadrupole moment Q (Stone, IAEA, INDC(NDS)-0833, 2021). A site's number counts its element's sites in the structure's order.", "The gradients are those of the magnetic state, whose order, uneven filling of the orbitals or slight distortion can give a site a gradient or an asymmetry that the structure's symmetry forbids. Where it makes a site's atoms differ, the largest is given. An NQR line leaves out the hyperfine field of that order, which would split it.", "The remaining notes are on the crystal's structure and ground state.", "r²SCAN+U can choose the wrong magnetic order, or give one to a crystal that really has none."], "caution": "Some of these results are doubtful; see the notes after them.", "values": {"sites": {"Mn": {"Vzz_1e21_V_per_m2": -0.91, "asymmetry": 0.21, "Vzz_axis": "at 66° to its shortest bond (to O)", "isotope": "55Mn", "quadrupole_coupling_size_MHz": 7.24, "highest_NQR_line_MHz": 2.15}, "Fe": {"Vzz_1e21_V_per_m2": 2.03, "asymmetry": 0.92}, "O1": {"Vzz_1e21_V_per_m2": -10.7, "asymmetry": 0.35, "isotope": "17O", "quadrupole_coupling_size_MHz": 6.62, "highest_NQR_line_MHz": 1.94}, "O2": {"Vzz_1e21_V_per_m2": -11.5, "asymmetry": 0.11, "isotope": "17O", "quadrupole_coupling_size_MHz": 7.14, "highest_NQR_line_MHz": 2.14}}}, "structure": {"cell": {"a": 4.4, "b": 5.386, "c": 4.824, "beta": 91.2}, "sites": [["Mn", "2e", 0, 0.1471, 0.25], ["Fe", "2f", 0.5, 0.6581, 0.25], ["O", "4g", 0.2288, 0.1101, 0.9255], ["O", "4g", 0.2664, 0.382, 0.4199]], "relaxed_in": "r²SCAN+U (U = 1.7 eV on Mn and 2.5 eV on Fe)", "starting_structure": "a calculated one from the Alexandria database"}, "ground_state": {"method": "r²SCAN+U", "program": "dft", "energy_above_hull_meV_per_atom": 125, "magnetic_order": "ferromagnetic"}, "notes_on_the_results": {"notes": ["By Löwdin's projections, Mn's d orbitals hold 4.93 electrons, and dxy + dx²−y² − (dxz + dyz)/2 − dz² is −0.04, with z along the axis of Vzz. These counts move charge from anions to cations, so they compare only between sites with like neighbours, and to about 0.03 electron. A positive imbalance makes Vzz more positive, but uneven p orbitals, which aren't counted, often outweigh it.", "At Fe, O1 and O2, a coarser mesh of k-points may change the gradient by up to a quarter, or by 0.04 × 10²¹ V/m² where it is small.", "Where the asymmetry is near 1, Vzz's sign and axis say little.", "The remaining notes are on the crystal's structure and ground state.", "The electrons with a U may settle in several states, and this is the lowest that a search found in this cell.", "The crystal comes out as a metal with its U, which suits insulators: a U favours moments, and an order of charges or orbitals that would open a gap can be missed."]}, "run_times": {"this_property": ["r²SCAN+U single point with electric field gradients, 2 runs (12 atoms, spin-polarised): 25 s (770 k-points) and 77 s (1,680 k-points) on 16 vCPUs (AMD EPYC).", "r²SCAN+U single point (12 atoms, 770 k-points, spin-polarised): 51 s on 16 vCPUs (AMD EPYC).", "Together these used 41 vCPU-minutes."]}}